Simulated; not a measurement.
{"film": "amorphous In–Zn oxide (In:Zn = 2:1)", "defect": "an oxygen vacancy", "method": "Plane-wave PAW DFT in VASP 6.6.1, with the potentials In_d, Ga_d_GW, Zn, O and H, at 450 eV, in a periodic amorphous cell of about 72 metal atoms, made self-consistent at the one k-point (¼, ¼, ¼). Each run begins with a rough one in PBEsol, which in a charged cell gives a BRMIX warning, as it starts from neutral atoms. Every run is a single point at a structure that r²SCAN relaxed in our DFT code, in a cell that a learned potential had quenched. A defect's structure is a minimum from a search about one site. It needn't be the lowest there, nor its charge the stable one. The cell has one defect for about 100 O, and a uniform background cancels any charge. Its O are matched to the perfect film's by the least movement, which also names any vacant site, and a distance from the defect is from the nearest of that site and its H. r²SCAN and LAK are meta-GGAs, and HSE06 is a screened hybrid. A shift is a core electron's binding energy, as XPS sees it, less its element's mean in the perfect cell. An initial-state shift has no hole, and is that of the depth of r²SCAN's 1s level, for the metals too. A shift with the hole comes from the cost in total energy of taking an electron from one atom's O 1s, In 3d, Ga 2p or Zn 2p shell and out of the cell, while the valence electrons relax, without spin, and the atoms and the other core electrons are held. That cost less the 1s level's depth is set against its mean over eight O, or two atoms of that metal, drawn at random from the perfect cell, and the difference is added to the initial-state shift. A defect's cell is aligned with the perfect one on the levels of the half of the atoms that lie furthest from the defect. The atoms described are any hydroxyl's O, the nearest metal to any H on metal and, where electrons are trapped, the nearby metal or pair of metals whose spheres gain most s electrons in r²SCAN. Beside an H, those must also match the metals that hold the electrons in our DFT code. If that leaves no O or no metal, the most changed one is added, which is that within 4 Å whose 1s level the defect moves most, up or down. In, Ga and Zn count as bonded to O within 2.65, 2.35 and 2.5 Å, and to H within 2.45, 2.2 and 2.25, and H to O within 1.3.", "film's_making": "The film is modelled by 8 cubic, periodic and stoichiometric cells of 168 atoms, with no surface and no hydrogen of their own. A learned potential cooled each from a melt, at 30 K/ps from 1,900 to 700 K, at no pressure. Most compositions were cooled more slowly, but those like this one then tend to crystallise. r²SCAN relaxed the cells to zero pressure, though a cube keeps a shear stress of about 1 GPa, and aged them: it put a vacancy (neutral, and +2) or a proton at each O, or a hydride beside each metal atom, relaxed, undid that and relaxed again, and kept any form that was over 0.04 eV lower with no O–O or metal–metal bond. A wider search can still find lower ones. A sputtered or ALD film isn't made so, and its structure may differ.", "known_errors": "An initial-state shift can have the wrong sign beside a defect: in our first 450 or so defects, r²SCAN's hole added 0.4 to 1.0 eV at a hydroxyl, and took 0.3 to 1.0 eV from a metal with trapped electrons, 0.2 ± 0.1 from a hydride's metal and 0.1 ± 0.2 from an O beside a vacancy. Beside a charged defect that was alone, with no free carriers, the shifts would be roughly 0.2 eV higher for each positive charge and lower for each negative one, which can be 100% of them, and that isn't added. The few drawn atoms leave the zero of the shifts with a hole unsure by about 0.04 eV, or 8% of a shift of 0.5 eV. In five defects' cells, a cutoff of 600 eV or four k-points moved r²SCAN's shifts by at most 0.01 eV, or 2% of their mean size. Between gases, such shifts were within about 5% of those of PySCF with all electrons, though each metal had only two or three gases. No larger cell was tried, and no second code has repeated a film.", "lab_check": "Against hydroxyls' measured O 1s shifts in eight crystalline hydroxides and oxyhydroxides, r²SCAN's were 14% (0.16 eV) off on average, mostly too small, which passes our bar of 25%. LAK's and HSE06's were 12% off. In amorphous InGaZnO₄, ZnGa₂O₄ and ZnAl₂O₄, seven separations of O 1s from a metal's line, less the same in that metal's own oxide, were 92% (0.23 eV) off in r²SCAN, which misses that bar, though the sources themselves scatter by 0.1 to 0.3 eV. The shifts of metal–metal bonds in GaSe and InSe had the right sign and were 33% too small, but are too few for a test. No shift at a vacancy or a hydride was checked.", "series": "XPS shifts: oxygen vacancies in amorphous In–Zn oxide (In:Zn = 2:1)", "cell": {"name": "cell 3, site 147", "atoms_with_no_defect": "In48 Zn24 O96", "side_Å": 13.03, "film's_density_g/cm³": 6.48}, "charge": "0", "metals_about_the_vacant_site_in_the_perfect_film": "In3Zn", "atoms_within_4_Å_of_the_defect_or_described_below,_by_their_numbers_in_this_cell,_xyz_in_Å": "the vacant site: 0.00 0.00 0.00; O 89: -0.85 1.15 -0.79; In 11: 0.32 -1.64 1.01; In 1: 2.11 0.07 -0.39; In 32: -0.39 2.25 0.90; Zn 55: -2.53 0.31 -1.23; O 104: 1.56 1.59 -1.91; O 103: -0.19 -2.83 -0.79; In 22: -0.20 -1.41 -2.60; O 98: 1.00 1.47 2.38; O 133: -1.37 -1.37 2.27; O 142: 1.88 -1.08 -2.34; O 77: 2.23 -1.38 1.92; In 19: -0.42 2.04 -2.70; O 83: -2.35 -1.44 -2.02; O 164: -1.76 1.87 2.62; O 166: -3.62 0.50 0.34; In 47: -2.91 0.12 2.25; O 97: 3.25 1.88 0.33", "about_this_form": ["In r²SCAN this form's highest filled level lies over the conduction edge or within 0.3 eV of it, so in a larger cell the band may take its electrons."], "atoms": [{"line": "O 1s of atom 77", "is": "the most changed O within 4 Å", "neighbours_(and_how_many_O_each_metal_has)": "In at 2.05 Å (5 O), In at 2.13 Å (4 O), In at 2.19 Å (5 O)", "from_the_defect_Å": 3.24, "in_the_perfect_film": "In at 2.11 Å (5 O), In at 2.13 Å (5 O), In at 2.32 Å (5 O), In at 2.33 Å (6 O)", "moved_from_there_Å": 0.38, "initial-state_shift_in_r²SCAN_eV": -0.04, "of_which_the_change_from_the_perfect_film_eV": -0.57, "shift_with_the_hole_eV": {"r²SCAN": -0.45, "LAK": -0.49, "HSE06": -0.54}}, {"line": "In 3d of atom 1", "is": "a metal with a share of the trapped electrons", "neighbours": "O at 2.19, 2.22, 2.26 and 2.27 Å; nearest metal In at 2.85 Å", "from_the_defect_Å": 2.15, "in_the_perfect_film": "O at 2.16, 2.16, 2.20, 2.22, 2.25 and 2.33 Å; nearest metal In at 3.11 Å", "moved_from_there_Å": 0.1, "s_electrons_gained_in_r²SCAN": 0.13, "initial-state_shift_in_r²SCAN_eV": 0.6, "of_which_the_change_from_the_perfect_film_eV": 0.24, "shift_with_the_hole_eV": {"r²SCAN": -0.27, "LAK": -0.27, "HSE06": -0.37}}, {"line": "In 3d of atom 11", "is": "a metal with a share of the trapped electrons", "neighbours": "O at 2.12, 2.13, 2.22 and 2.25 Å; nearest metal In at 2.85 Å", "from_the_defect_Å": 1.96, "in_the_perfect_film": "O at 2.09, 2.09, 2.11, 2.17 and 2.18 Å; nearest metal Zn at 2.98 Å", "moved_from_there_Å": 0.22, "s_electrons_gained_in_r²SCAN": 0.09, "initial-state_shift_in_r²SCAN_eV": 0.57, "of_which_the_change_from_the_perfect_film_eV": 0.32, "shift_with_the_hole_eV": {"r²SCAN": -0.2, "LAK": -0.23, "HSE06": -0.26}}], "other_atoms_within_4_Å": {"columns": "the atom (and its neighbours), its distance from the defect in Å, its initial-state shift in r²SCAN, and the change in that from the perfect film, in eV", "rows": ["O 89 (In2Zn, was In3Zn) 1.63 0.14 0.16", "In 32 (5 O, was 6 O) 2.45 0.40 0.11", "Zn 55 (4 O) 2.83 0.26 -0.36", "O 104 (In4) 2.93 0.15 0.32", "O 103 (In3Zn) 2.94 0.22 0.04", "In 22 (5 O) 2.96 0.34 -0.04", "O 98 (In3Zn) 2.97 0.00 0.24", "O 133 (In3Zn) 2.99 0.71 0.05", "O 142 (In3Zn) 3.19 0.39 0.08", "In 19 (6 O) 3.41 0.19 0.20", "O 83 (In2Zn2) 3.41 0.31 -0.21", "O 164 (In4) 3.66 0.50 0.02", "O 166 (In2Zn2) 3.67 0.33 0.06", "In 47 (5 O) 3.68 0.02 0.01", "O 97 (In3Zn) 3.77 0.16 0.19"]}, "initial-state_shifts_in_r²SCAN_of_the_cell's_95_O": {"mean_change_from_the_perfect_film_of_the_11_within_4_Å_eV": 0.03, "greatest_eV": {"here": 0.72, "at_the_same_sites_in_the_perfect_film": 0.76}, "number_over_+0.8_eV": {"here": 0, "at_the_same_sites_in_the_perfect_film": 0}}, "mean_seconds_for_one_hole_on_16_vCPUs,_with_the_last_two_starting_from_r²SCAN's_orbitals": {"the start in PBEsol": 235, "r²SCAN": 402, "LAK": 493, "HSE06": 2336}, "run_times": ["r²SCAN ground state, with core levels and field gradients, in VASP, 2 runs (167 to 168 atoms): 628 to 779 s each on 16 vCPUs (Intel Xeon).", "single points with a core hole in r²SCAN, then LAK, then HSE06, in VASP, 3 runs (167 atoms): 3,092 to 4,205 s each on 16 vCPUs (AMD EPYC, Intel Xeon).", "LAK ground state, with core levels and field gradients, in VASP (167 atoms): 829 s on 16 vCPUs (AMD EPYC).", "HSE06 ground state, with core levels and field gradients, in VASP (167 atoms): 2,614 s on 16 vCPUs (Intel Xeon)."]}